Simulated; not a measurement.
{"formula": "LaY2Pd9", "space_group": "R-3m", "property": "Bader charges", "method": {"name": "r²SCAN, with Bader's analysis of the density", "program": "our DFT code", "known_error": "In our tests on over 100 crystals, our DFT code's and VASP's mean charges of an element differed by 0.01 e in the median, and by about 0.3 e at most, in perchlorates, where our DFT code's match a calculation with all the electrons."}, "notes": ["Sites are numbered by element in the order of the structure's list, and are given only where an element's atoms differ by 0.05 e or more.", "A Bader charge is not an oxidation state: in a salt it's usually smaller, and in an alloy it also counts how the atoms share the space.", "Our own script averages the atoms' charges, and gives any maximum of the density on a bond between two like atoms of a non-metal or metalloid to those atoms.", "Electrons between the atoms, as in an electride, count as an atom's unless the density has a maximum there."], "caution": "The crystal's structure or ground state is in some doubt; see the notes after the results.", "values": {"mean_charges_e": {"La": 1.64, "Y": 1.74, "Pd": -0.57}, "charges_of_unlike_sites_e": {"Pd1": -0.7, "Pd2": -0.41, "Pd3": -0.6}, "mean_basin_volumes_Å3": {"La": 21.3, "Y": 15.4, "Pd": 18.9}}, "structure": {"cell": {"a": 5.367, "c": 26.701}, "sites": [["La", "3a", 0, 0, 0], ["Y", "6c", 0, 0, 0.1397], ["Pd", "3b", 0, 0, 0.5], ["Pd", "6c", 0, 0, 0.3334], ["Pd", "18h", 0.1648, 0.8352, 0.2474]], "relaxed_in": "r²SCAN", "starting_structure": "a guess, made by putting other elements into a known structure and scaling its cell"}, "ground_state": {"method": "r²SCAN", "program": "our DFT code", "energy_above_hull_meV_per_atom": 102, "magnetic_order": "none"}, "notes_on_the_results": {"notes": ["The remaining notes are on the crystal's structure and ground state.", "Another structure of this formula, one from Alexandria in space group P4/mmm, lies 100 meV per atom below the crystal."]}, "run_times": {"this_property": ["Our DFT code, r²SCAN single point with Bader charges (12 atoms, 500 k-points): 52 s on 4 vCPUs (Intel Xeon)."]}}